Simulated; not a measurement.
{"formula": "KZn(BH4)3", "space_group": "R3", "property": "lattice thermal conductivity", "of": {"temperature_K": 300}, "method": {"name": "the phonons' Boltzmann equation with three-phonon, four-phonon and isotope scattering, and wave-like tunnelling between branches, on forces from r²SCAN", "program": "The DFT code, phono3py 4.13 and FourPhonon 1.3, with our own scripts for the force constants", "known_error": "In our tests near 300 K, some in PBEsol, crystals that were too anharmonic for this method or had imaginary modes came out at 0.3 to 4 times the measured value."}, "notes": ["An element's sites are numbered in the order in which the structure lists them.", "Wavevectors q are in the reciprocal axes of the conventional cell.", "The remaining notes are on the crystal's structure and ground state.", "The gap in r²SCAN is typically 20 to 30% too narrow, by our tests."], "caution": "Some of these results are doubtful; see the notes after them.", "structure": {"cell": {"a": 7.549, "c": 11.835}, "sites": [["K", "3a", 0, 0, -0.0112], ["Zn", "3a", 0, 0, 0.4935], ["B", "9b", 0.0306, 0.3882, 0.1545], ["H", "9b", 0.047, 0.2242, 0.576], ["H", "9b", 0.1171, 0.4401, 0.8441], ["H", "9b", 0.1519, 0.4469, 0.0731], ["H", "9b", 0.1882, 0.4432, 0.4609]], "relaxed_in": "r²SCAN", "starting_structure": "a measured one from the Crystallography Open Database"}, "values": {"conductivity_W_per_m_K": null}, "ground_state": {"method": "r²SCAN", "program": "dft", "energy_above_hull_meV_per_atom": 16, "magnetic_order": "none"}, "notes_on_the_results": {"notes": ["The conductivity isn't settled, since at 300 K the calculated widths of its phonons are on average 91.1% of their frequencies, counting none as over 100%, and we trust this perturbation theory only up to 8%. Without four-phonon scattering, whose calculated rates are unsure once they are so high, the mean width would be 23.1%. The fitted force constants give no imaginary phonon.", "The solution itself came to 8.01 W/(m K), as a mean over directions. That and the figures below may be far off, and count as no values. In our tests, crystals that were too anharmonic mostly came out at 0.4 to 0.9 times their measured conductivities, but CuI at 4 times. The force constants were fitted to the forces in 92 randomly displaced supercells, with Born charges found by perturbation theory with r²SCAN.", "By direction, the solution came to 9.48 W/(m K) in the plane of a and b, and 5.08 along c.", "The heat capacity is 1.59 MJ/(m³ K). In displacements as large as classical thermal motion's, the cubic forces are 20% of the harmonic ones. The strongest bonds set that figure, which says little of a loosely held atom. Over all the modes, most of which carry little heat, the phonons' widths are on average 91.1% of their frequencies, and would be 23.1% without four-phonon scattering. Four-phonon collisions make 89% of the scattering of those that carry the heat.", "Half of the heat is carried by phonons below 32 cm⁻¹, and nine tenths below 162, in a spectrum that reaches 2564 and whose widest gap runs from 1439 to 2172. Half is carried by free paths of over 0.13 nm, in modes that hold 0.57% of the heat capacity. Half is carried by phonons that are faster than 2.1 km/s, and half by those that live longer than 0.08 ps. These medians follow whichever modes still carry the heat, so more scattering can raise them.", "By frequency, 70% of the heat is carried below 40 cm⁻¹, and from there, in steps of 20 cm⁻¹, the shares are 10, 4, 1, 0, 1, 3 and 7%, with 4% above 180. By branch, counted from the lowest at each wavevector, the first 6 carry 11, 20, 48, 3, 1 and 1%, and the other 45 together 16%.", "These are the 8 modes with the largest shares of the heat on this mesh of 441 wavevectors, each with its number of equivalent wavevectors, its frequency, speed and lifetime, and their joint share: branch 3 at q = (0, 1/7, 1/3), ×6, 34 cm⁻¹, 2.7 km/s, 0.26 ps, 12.9%; branch 3 at q = (1/7, 0, 1/3), ×6, 32 cm⁻¹, 2.6 km/s, 0.26 ps, 12.5%; branch 3 at q = (1/7, 0, 0), ×6, 23 cm⁻¹, 3.1 km/s, 0.14 ps, 8.5%; branch 3 at q = (0, 0, 1/3), ×2, 30 cm⁻¹, 2.9 km/s, 0.19 ps, 5.2%; branch 2 at q = (1/7, 0, 2/3), ×6, 24 cm⁻¹, 1.6 km/s, 0.28 ps, 3.8%; branch 2 at q = (0, 1/7, 2/3), ×6, 27 cm⁻¹, 2.1 km/s, 0.12 ps, 2.6%; branch 2 at q = (1/7, 0, 1/3), ×6, 20 cm⁻¹, 2.5 km/s, 0.04 ps, 1.7%; branch 1 at q = (1/7, 1/7, 1), ×6, 25 cm⁻¹, 1.6 km/s, 0.13 ps, 1.6%. The modes nearest Γ also stand for the longer waves that the mesh misses, so their shares, and those of the lowest frequencies, depend on the mesh. The four-phonon rates are sampled at random, so the lifetime and share of a mode that is scattered mostly that way can be far off.", "It would be 2% higher without four-phonon scattering, the same with one isotope of each element, and the same by relaxation times, which treat every collision as resisting the flow. Tunnelling between modes gives 100% of it, or 8.0 W/(m K), which is left out of the shares of the heat above. In grains of 100 nm, whose walls scatter every phonon, it is 8.01 W/(m K), or 100% as much. That includes 8.0 W/(m K) of tunnelling, which was calculated again with the walls' scattering added to the modes' widths. Of the heat in those grains, tunnelling aside, half is carried below 32 cm⁻¹ and nine tenths below 162, and the lowest three branches carry 79%. With tunnelling, the conductivity within such a grain is 9.48 W/(m K) along a, 9.48 along b and 5.08 along c. Tunnelling isn't calculated again for the mean values without four-phonon scattering and with one isotope of each element, but is held at 8.0 W/(m K).", "By the fitted force constants, the lowest optical mode at Γ is 69 cm⁻¹, moving the atoms mostly perpendicular to c, with 66% of its kinetic energy on B and 32% on H (15% on H2 and 13% on H4); and the lowest mode of the waves that double the cell, at q = (0, 1/2, 1), is 24 cm⁻¹, moving the atoms mostly perpendicular to c, with 42% of its kinetic energy on Zn, 25% on B, 21% on K and 11% on H. Under 40 cm⁻¹ the fit can be off by tens of cm⁻¹, and can hide a weak instability. A mode can be low because its atoms are heavy, so these shares needn't show which atom is held most loosely.", "At 300 K its phonons are strongly damped. Heat then also shifts their frequencies, which is left out, and can change the value by a third or more. The widths and the four-phonon share may be too high, and the conductivity too low, since the crystal has stiff bonds, with phonons up to 2564 cm⁻¹, and where such bonds swing, as in a molecular ion, this method can overstate four-phonon scattering. Hydrogen's zero-point motion is large, and its effect on the force constants is left out. In our test, r²SCAN gave LiH 1.5 times its measured conductivity, and NaH 3 times a pressed pellet's.", "In its harmonic spectrum, by frozen waves, a mode at Γ or on the zone's boundary is too soft, beside the calculation's noise, to be sure of its frequency or that it's real.", "The remaining notes are on the crystal's structure and ground state.", "Its volume ends 6% larger and its cell's c ends 8% longer than in the measured structure from which it began, which is beyond the usual error."]}, "run_times": {"this_property": ["Drawing of randomly displaced supercells: 3 s on 4 vCPUs (Intel Xeon).", "r²SCAN single point, 94 runs: from 6 s (51 atoms, 12 k-points) to 16 s (85 atoms, 16 k-points) on 16 vCPUs (AMD EPYC), summing to 14 min.", "r²SCAN single point, 2 runs (51 atoms, 9 k-points): 12 to 14 s each on 4 vCPUs (AMD EPYC).", "r²SCAN DFPT permittivity and Born charges with their ground state (17 atoms, 50 k-points, further k-points of its own for the field's response): 10 s on 16 vCPUs (AMD EPYC).", "phono3py and FourPhonon, phonon Boltzmann transport with three-phonon scattering and randomly sampled four-phonon processes, after a fit of force constants to given forces (17 atoms, 441 three-phonon q-points): 5.2 min on 16 vCPUs (AMD EPYC).", "Together these used 5.2 vCPU-hours."]}}